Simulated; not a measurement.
{"formula": "Ti3Ta2Al3", "space_group": "Immm", "property": "plasma frequency and Fermi velocity", "method": {"name": "r²SCAN", "program": "The DFT code and BoltzTraP2 26.3.1", "known_error": "In our tests on 28 metals, its plasma frequencies missed the measured ones by 13% in the median and were mostly too high, most of all in the magnets Fe and FeSn, at 1.7 and 2.6 times the measured."}, "notes": ["BoltzTraP2 interpolated the bands from 1513 irreducible k-points. The sums over the Fermi surface are at 300 K, without spin–orbit coupling. The plasma frequency is Drude's, unscreened. All electrons are taken to have one mean free path λ, which isn't calculated. Correlations that make electrons heavier are left out.", "These are the figures of the magnetic order that is given, and can change much with that order.", "The remaining notes are on the crystal's structure and ground state.", "r²SCAN can give a metal moments that are too large, or that the real one lacks, and can choose the wrong order."], "caution": "The crystal's structure or ground state is in some doubt; see the notes after the results.", "values": {"plasma_frequency_eV": 2.77, "rms_fermi_velocity_1e5_m_per_s": 2.68, "resistivity_times_mean_free_path_1e-16_ohm_m2": 18.8, "lowest_plasma_frequency_eV": 2.29, "highest_plasma_frequency_eV": 3.47, "resistivity_times_mean_free_path_along_best_axis_1e-16_ohm_m2": 12.4, "resistivity_times_mean_free_path_along_worst_axis_1e-16_ohm_m2": 26.2}, "structure": {"cell": {"a": 3.948, "b": 4.041, "c": 16.694}, "sites": [["Ti", "2a", 0, 0, 0], ["Ti", "4j", 0.5, 0, 0.1193], ["Ta", "4i", 0, 0, 0.2461], ["Al", "2c", 0.5, 0.5, 0], ["Al", "4j", 0.5, 0, 0.3754]], "relaxed_in": "r²SCAN", "starting_structure": "a calculated one from the Alexandria database"}, "ground_state": {"method": "r²SCAN", "program": "dft", "energy_above_hull_meV_per_atom": 57, "magnetic_order": "antiferromagnetic", "kind_of_order_is_decided_in_this_method": false}, "notes_on_the_results": {"notes": ["The plasma frequency is 3.47 eV along a, 2.39 along b and 2.29 along c, with a root mean square of 2.77. On their own k-mesh, these sums have 0.68 states per eV and atom at the Fermi level.", "The resistivity times λ is 12.4 × 10⁻¹⁶ Ω m² along a, 24.7 along b and 26.2 along c, with a harmonic mean of 18.8.", "The remaining notes are on the crystal's structure and ground state.", "The magnetic order is undecided, since the lowest states are too close to rank with confidence."]}, "run_times": {"this_property": ["r²SCAN single point with band energies, 9 runs (16 atoms, 400 k-points, spin-polarised): from 26 s (bands at 86 k-points) to 70 s (bands at 320 k-points) on 16 vCPUs, summing to 8.5 min.", "BoltzTraP2, band interpolation and Boltzmann transport, 4 runs (16 atoms, 24 bands): from 6 s (239 irreducible k-points) to 24 s (1,513 irreducible k-points) on 4 vCPUs (Intel Xeon), summing to 46 s.", "Together these used 2.3 vCPU-hours."]}}